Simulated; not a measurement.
{"formula": "NaFeZr2F11", "space_group": "C2/m", "property": "magnetic ordering temperature, exchange couplings and magnons", "method": {"name": "r²SCAN+U (U = 2.5 eV on Fe) fit to collinear orders' energies, with a classical Monte Carlo", "program": "The DFT code and UppASD 6.0.2", "known_error": "On oxides and fluorides with a U it was mostly too low, and came within a quarter of the measured ordering temperature for 7 of 9 in our first test but only 1 of 11 in a second, where it gave 0.1 to 2 times the measured one, and it was far too high for a ferromagnetic iodide."}, "notes": ["These values belong to the calculated collinear order, which may well not be the real one, and another order would have others.", "The couplings are from the energies of collinear orders, with the relaxed crystal held. 10 runs were made, in cells of up to 30 atoms. The k-meshes have 24 to 30 points.", "They are fitted to E = −Σ J e·e over pairs of unit vectors, so a positive J favours parallel spins. There are 5 couplings, out to 9.0 Å, which take in those of longer bonds. They have as many terms as there are energies, so nothing tests the fit.", "The model leaves out anisotropy, which can hold a collinear order against a small gain.", "The Curie–Weiss temperature is much rougher than an ordering temperature, and can have the wrong sign where couplings compete.", "A coupling's neighbours are the number of such pairs that an atom of its first site has, on average.", "With the same couplings, quantum spins S would have mean-field and Curie–Weiss temperatures (S + 1)/S times as large as these classical ones.", "With a U the couplings and magnons may still be too strong. Classical spins order too low, which can hide that in the temperature.", "The remaining notes are on the crystal's structure and ground state.", "In our tests on five chlorides and bromides, the gap in r²SCAN with a U was up to 1.5 eV too narrow. We have tested no fluoride, whose gap may be several eV too narrow.", "r²SCAN+U can choose the wrong magnetic order, or give one to a crystal that really has none."], "caution": "Some of these results are doubtful; see the notes after them.", "structure": {"cell": {"a": 9.152, "b": 6.764, "c": 7.823, "beta": 116.49}, "sites": [["Na", "2a", 0, 0, 0], ["Fe", "2c", 0, 0, 0.5], ["Zr", "4i", 0.4948, 0, 0.7654], ["F", "2d", 0, 0.5, 0.5], ["F", "4g", 0, 0.3294, 0], ["F", "4i", 0.2457, 0, 0.6514], ["F", "4i", 0.267, 0, 0.1068], ["F", "8j", 0.0188, 0.2078, 0.3094]], "relaxed_in": "r²SCAN+U (U = 2.5 eV on Fe)", "starting_structure": "a measured one from the Crystallography Open Database"}, "values": {"neel_temperature_K": null, "mean_field_temperature_K": 1.3, "curie_weiss_temperature_K": -1.6, "model_keeps_the_order": false, "magnon_bandwidth_meV": null, "mean_spins_with_what_they_induce_μB": {"Fe": 4.0}, "chief_couplings": [{"pair": "Fe–Fe", "distance_Å": 5.69, "neighbours": 4, "spins": "half opposed", "J_meV": -0.02}, {"pair": "Fe–Fe", "distance_Å": 6.76, "neighbours": 2, "spins": "opposed", "J_meV": -0.16}, {"pair": "Fe–Fe", "distance_Å": 7.82, "neighbours": 2, "spins": "opposed", "J_meV": 0.0}, {"pair": "Fe–Fe", "distance_Å": 7.85, "neighbours": 4, "spins": "half opposed", "J_meV": 0.0}, {"pair": "Fe–Fe", "distance_Å": 9.0, "neighbours": 2, "spins": "parallel", "J_meV": 0.0}]}, "ground_state": {"method": "r²SCAN+U", "program": "dft", "energy_above_hull_meV_per_atom": 3, "magnetic_order": "antiferromagnetic", "kind_of_order_is_decided_in_this_method": false}, "notes_on_the_results": {"notes": ["All of one atom's couplings add up to: Fe +0.33 meV. In such a sum each counts as positive where it favours this order. In the model, parallel spins lie 0.37 meV per spin above this order, with the structure held.", "Cooled in UppASD, the model ends in a spiral or canted state, under 0.01 meV per spin below this order. That gain is 0.2% of the cooled state's energy. In that state the Fe–Fe pairs at 5.69 Å that are parallel in this order have a mean cosine of −0.50, and the Fe–Fe pairs at 5.69 Å that are opposed in this order have a mean cosine of +0.40.", "In a classical Monte Carlo (UppASD) the cooled state orders at 0.11 K, against 1.3 K in mean field. Since that state isn't the collinear order that was calculated, only the mean-field figure, which is nearly the same for both, is given as a value. In two directions or three the order has next to no stiffness against a slow twist, since its couplings are weak there, or cancel. The Monte Carlo's figure then rests on what little holds the order together, and on the shape of the sample that was simulated, so it isn't given as a value. Whether and where the real crystal orders would also depend on quantum fluctuations and on the anisotropy, which is left out.", "The remaining notes are on the crystal's structure and ground state.", "The magnetic order is undecided, since the lowest states are too close to rank with confidence.", "The gap depends on the order: in r²SCAN+U and on the same k-points, another state, with a net moment of 4.0 μB per formula unit, has a gap that is 0.05 eV narrower."]}, "run_times": {"this_property": ["r²SCAN+U single point, 10 runs (30 atoms, spin-polarised): from 10 s to 19 s (both of those: 24 k-points) on 16 vCPUs (AMD EPYC), summing to 2.4 min.", "UppASD, classical Heisenberg Monte Carlo temperature scan with the model's ground state and spin waves (2 spins and 14 couplings per cell, supercells of some thousands of spins): 2.4 min on 16 vCPUs (AMD EPYC).", "Together these used 76 vCPU-minutes."]}}